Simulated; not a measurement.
{"formula": "Cd2Sn2SbP3", "space_group": "C2", "property": "spin–orbit splittings at the band edges", "method": {"name": "r²SCAN with spin–orbit coupling", "program": "dft", "known_error": "In our tests on 11 semiconductors with no atom heavier than tellurium, r²SCAN's split-off energies were typically 5% under the measured ones (in Carrier and Wei, arXiv:cond-mat/0403409), while its gaps are usually too narrow, and its spin splittings have had only one test against measurement (Sakano et al., arXiv:1205.3005)."}, "notes": ["The bands, and so the gap, were made self-consistent with spin–orbit coupling, with no atom moved.", "Coordinates of k are in the reciprocal axes of the conventional cell.", "The remaining notes are on the crystal's structure and ground state.", "The ground state's two gaps alone don't show whether spin–orbit coupling has inverted the bands."], "caution": "Some of these results are doubtful; see the notes after them.", "structure": {"cell": {"a": 13.273, "b": 6.028, "c": 6.098, "beta": 116.65}, "sites": [["Cd", "4c", 0.1359, 0, 0.8631], ["Sn", "4c", 0.1285, 0.5331, 0.3906], ["Sb", "2a", 0, 0.2599, 0], ["P", "2b", 0, 0.7672, 0.5], ["P", "4c", 0.2505, 0.274, 0.7391]], "relaxed_in": "r²SCAN+rVV10", "starting_structure": "a calculated one from the Open Quantum Materials Database"}, "values": {"r²SCAN_gap_without_the_coupling_eV": 0.48, "r²SCAN_gap_with_the_coupling_eV": 0.43, "valence_top_at": "near k = (0.01, 0, 0)", "conduction_bottom_at": "near k = (0.01, 0, 0)", "valence_split_off_energy_eV": 0.25, "valence_spin_splitting_meV": 13, "valence_spin_splitting_coefficient_α_eV_Å": 0.94, "conduction_spin_splitting_meV": 8, "conduction_spin_splitting_coefficient_α_eV_Å": 0.79}, "ground_state": {"method": "r²SCAN+rVV10", "program": "dft", "energy_above_hull_meV_per_atom": 25, "magnetic_order": "none"}, "notes_on_the_results": {"notes": ["r²SCAN's gap with the coupling, 0.43 eV, is well under HSE06's with spin–orbit coupling, 0.74, which can make the spin splittings many times too large.", "Without the coupling, the valence edge at Γ has three levels within 123 meV. With it, the second pair of levels there lies 74 meV lower than the first, and the third 301 meV lower. That fits one threefold level which the crystal field has split, with a split-off energy of 250 meV, though the levels' orbitals weren't examined.", "Without the coupling, the conduction edge isn't a threefold level that lies clear of the other bands, so it gets no split-off energy.", "Spins at the valence edge: the band's two branches lie 13 meV apart. The edge lies 0.007 Å⁻¹ from Γ, where time reversal makes them meet, and 3.0 meV higher than the band there. Near Γ they part by 2αk, with a linear coefficient α of 0.94 eV Å along [1 0 1], 0.24 along [0 0 1], and next to nothing at right angles to both. The spins keep mostly to one axis, roughly along [0 0 1]. Their component along it makes up 97% of their squared length, with each direction of k weighted by its splitting squared.", "Spins at the conduction edge: the band's two branches lie 7.8 meV apart. The edge lies 0.005 Å⁻¹ from Γ, where time reversal makes them meet, and 1.8 meV lower than the band there. Near Γ they part by 2αk, with a linear coefficient α of 0.79 eV Å roughly along [3 0 1], 0.55 roughly along [0 0 1], and next to nothing at right angles to both. The spins circle round the point at right angles to k, in Rashba's pattern. Their component along any one axis makes up at most 68% of their squared length, with each direction of k weighted by its splitting squared.", "The remaining notes are on the crystal's structure and ground state.", "In r²SCAN+rVV10, a gap as narrow as this crystal's is often half the real one, or less."]}, "run_times": {"this_property": ["r²SCAN single point, 2 runs (8 atoms): 8 s (50 k-points) and 22 s (200 k-points) on 4 vCPUs (AMD EPYC).", "r²SCAN single point with band energies (8 atoms, 120 k-points, bands at 180 k-points): 12 s on 16 vCPUs (AMD EPYC).", "r²SCAN single point with band energies (8 atoms, 120 k-points, bands at 5 k-points): 16 s on 4 vCPUs (AMD EPYC).", "r²SCAN+SOC single point with band energies (8 atoms, 75 k-points, with a search for the band edges): 85 s on 16 vCPUs (AMD EPYC).", "Together these used 29 vCPU-minutes."]}}